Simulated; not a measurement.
{"formula": "Li2SrCrN3", "space_group": "Pbca", "property": "orbital make-up of the electronic states", "method": {"name": "r²SCAN, with Löwdin's projections of the states", "program": "our DFT code", "known_error": "In our tests on 61 crystals, our DFT code and VASP agreed within 0.05 eV on a centre and 1 point on a share nine times in ten, but another choice of orbitals often changes a share by 10 to 60% of itself, and typically moves a centre by 0.1 eV, or by 0.3 for an early metal's d and 0.7 for a metal's p."}, "notes": ["Our DFT code projects the states on free atoms' orbitals, made orthogonal by Löwdin's method, and our own script averages over energy, so counts and shares are approximate.", "A shell's centre is the mean energy of the middle 80% of its filled states, over all its element's atoms, and its marks are the means around their 10% and 90% points. Its count includes its share of the bonds, so a formally empty shell has one too.", "What a shell has below the lowest energy that is counted, as in the 2s bands of N, O and F, is left out, so its count can be short.", "Energies are from the valence-band top, and states are counted down to −12 eV. A shell may have gaps between its marks, so its centre is a mean and needn't be a level. Weight in a distant band can pull a mark far out, and the centre too.", "The shares of the highest filled and the lowest empty state are means over any states that are degenerate with them. Those within 0.3 eV can differ, since a flatter band nearby can outweigh that state.", "The rest of the states lies in shells that aren't named, such as most elements' outer s, or in no orbital, as between the atoms. Most metals' empty p shells aren't projected on, so their neighbours' counts and shares take in part of that weight.", "The empty d shell of Sr is projected on for the shares, and not for the counts.", "The d shell of Sr is wide enough to take in part of the neighbours' states, so its weight in the filled states can be too high.", "The remaining notes are on the crystal's structure and ground state.", "The gap in r²SCAN is typically 20 to 30% too narrow, by our tests."], "structure": {"cell": {"a": 7.322, "b": 10.484, "c": 9.086}, "sites": [["Li", "8c", 0.0953, 0.2204, 0.1155], ["Li", "8c", 0.2095, 0.1843, 0.3779], ["Sr", "8c", 0.0833, 0.5827, 0.6904], ["Cr", "8c", 0.1043, 0.5823, 0.0479], ["N", "8c", 0.0723, 0.6548, 0.2165], ["N", "8c", 0.1029, 0.0956, 0.5672], ["N", "8c", 0.2098, 0.1274, 0.9511]], "relaxed_in": "r²SCAN", "starting_structure": "a measured one from the Crystallography Open Database"}, "values": {"filled_shells": {"Cr 3d": {"electrons_per_atom": 4.4, "centre_eV": -3.72, "lower_mark_eV": -5.0, "upper_mark_eV": -0.5}, "N 2p": {"electrons_per_atom": 4.3, "centre_eV": -3.24, "lower_mark_eV": -4.8, "upper_mark_eV": -1.6}}, "shares_within_0.3_eV_of_the_valence_band_top_percent": {"Cr 3d": 66, "N 2p": 20, "Sr 4d": 6, "the rest": 8}, "shares_within_0.3_eV_of_the_conduction_band_bottom_percent": {"Cr 3d": 57, "N 2p": 26, "Sr 4d": 9, "the rest": 8}, "shares_of_the_highest_filled_state_percent": {"Cr 3d": 67, "N 2p": 23, "Sr 4d": 3, "the rest": 6}, "shares_of_the_lowest_empty_state_percent": {"Cr 3d": 56, "N 2p": 24, "Sr 4d": 11, "the rest": 9}}, "ground_state": {"method": "r²SCAN", "program": "our DFT code", "energy_above_hull_meV_per_atom": 0, "magnetic_order": "none"}, "run_times": {"this_property": ["Our DFT code, r²SCAN single point with density of states, 2 runs (56 atoms, 36 k-points, 288-point k-mesh for the density of states): 5.0 to 5.5 min each on 16 vCPUs (AMD EPYC).", "Of these, the runs added for the analysis of the shells (methods run: r²SCAN) used 80 vCPU-minutes.", "Of these, the runs added for the analysis of the band edges (methods run: r²SCAN) used 87 vCPU-minutes.", "A calculation may also rest on runs that weren't added for it."]}}